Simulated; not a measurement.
{"formula": "Ba2TiAs3", "space_group": "Cmcm", "property": "band gap", "method": {"name": "HSE06, without phonons or spin–orbit coupling", "program": "dft", "known_error": "In our tests HSE06 closed several narrow gaps, of up to 0.3 eV, and an optical one of 0.75 eV. A zero can also be false where the real crystal has a lower symmetry."}, "caution": "The crystal's structure or ground state is in some doubt; see the notes after the results.", "values": {"band_gap_eV": 0.0, "sizes_of_the_largest_moments_within_atomic_spheres_μB": {"Ti": 0.21}}, "structure": {"cell": {"a": 12.637, "b": 9.186, "c": 5.845}, "sites": [["Ba", "8g", 0.1482, 0.1673, 0.25], ["Ti", "4c", 0, 0.5952, 0.25], ["As", "4c", 0, 0.8584, 0.25], ["As", "8e", 0.3491, 0, 0]], "relaxed_in": "r²SCAN+rVV10", "starting_structure": "a calculated one from the Alexandria database"}, "ground_state": {"method": "r²SCAN+rVV10", "program": "dft", "energy_above_hull_meV_per_atom": 0, "band_gap_eV": 0.0, "magnetic_order": "antiferromagnetic", "kind_of_order_is_decided_in_this_method": false}, "notes_on_the_results": {"notes": ["The remaining notes are on the crystal's structure and ground state.", "The magnetic order is undecided, since the lowest states are too close to rank with confidence. Only some starts reach its moments, and DFT often gives such a metal moments that the real one lacks, so this one's may not be real."]}, "run_times": {"this_property": ["HSE06 single point with band energies (24 atoms, 16 k-points, bands at 8 k-points, spin-polarised): 69 s on 32 vCPUs (AMD EPYC)."]}}